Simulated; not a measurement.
{"formula": "Ga2TeSeS", "space_group": "Cc", "property": "spin–orbit splittings at the band edges", "method": {"name": "r²SCAN with spin–orbit coupling", "program": "dft", "known_error": "In our tests on 11 semiconductors with no atom heavier than tellurium, r²SCAN's split-off energies were typically 5% under the measured ones (in Carrier and Wei, arXiv:cond-mat/0403409), while its gaps are usually too narrow, and its spin splittings have had only one test against measurement (Sakano et al., arXiv:1205.3005)."}, "notes": ["The bands, and so the gap, were made self-consistent with spin–orbit coupling, with no atom moved.", "Coordinates of k are in the reciprocal axes of the conventional cell.", "The remaining notes are on the crystal's structure and ground state.", "The gap in r²SCAN+rVV10 is typically 20 to 30% too narrow, by our tests."], "values": {"r²SCAN_gap_without_the_coupling_eV": 2.07, "r²SCAN_gap_with_the_coupling_eV": 1.97, "valence_top_at": "near k = (0.04, 0, 0.04)", "conduction_bottom_at": "near k = (0, 0.02, 0)", "valence_spin_splitting_meV": 57, "valence_spin_splitting_coefficient_α_eV_Å": 0.67, "conduction_spin_splitting_meV": 15, "conduction_spin_splitting_coefficient_α_eV_Å": 0.39}, "structure": {"cell": {"a": 11.7, "b": 6.903, "c": 7.631, "beta": 121.27}, "sites": [["Ga", "4a", 0, 0.0535, 0], ["Ga", "4a", 0.1623, 0.386, 0.5061], ["Te", "4a", 0.0105, 0.4183, 0.1072], ["Se", "4a", 0.3606, 0.412, 0.1233], ["S", "4a", 0.1977, 0.0896, 0.6377]], "relaxed_in": "r²SCAN+rVV10", "starting_structure": "a calculated one from the Open Quantum Materials Database"}, "ground_state": {"method": "r²SCAN+rVV10", "program": "dft", "energy_above_hull_meV_per_atom": 37, "magnetic_order": "none"}, "notes_on_the_results": {"notes": ["Without the coupling, the valence edge at Γ has three levels within 298 meV. With it, the second pair of levels there lies 173 meV lower than the first, and the third 449 meV lower. The closest fit to one threefold level has a split-off energy of 299 meV. That doesn't count as a value, since without the coupling another level lies 472 meV lower, and the coupling here may be strong enough to mingle the two.", "Without the coupling, the conduction edge isn't a threefold level that lies clear of the other bands, so it gets no split-off energy.", "Spins at the valence edge: the band's two branches lie 57 meV apart. The edge lies 0.058 Å⁻¹ from Γ, where time reversal makes them meet, and 18 meV higher than the band there. Near Γ they part by 2αk, with a linear coefficient α of 0.67 eV Å along [1 0 3], 0.19 along [0 1 0], and next to nothing at right angles to both. The spins keep mostly to one axis, along [0 1 0]. Their component along it makes up 93% of their squared length, with each direction of k weighted by its splitting squared. Rashba's pattern makes up 74% of the spins' squared length, with the same weights.", "Spins at the conduction edge: the band's two branches lie 15 meV apart. The edge lies 0.019 Å⁻¹ from Γ, where time reversal makes them meet, and 2.5 meV lower than the band there. Near Γ they part by 2αk, with a linear coefficient α of 0.39 eV Å along [0 1 0], 0.30 roughly along [3 0 −1], and next to nothing at right angles to both. The spins circle round the point at right angles to k, in Rashba's pattern. Their component along any one axis makes up at most 77% of their squared length, with each direction of k weighted by its splitting squared. But the spin–orbit field that splits the branches keeps less to one axis than the spins do, since they follow it more fully along some axes than along others. The field's share, which is the largest α² over the sum of α² along α's three principal axes, is 63%, and counts as the overall share. Rashba's pattern makes up 89% of the spins' squared length, with the same weights."]}, "run_times": {"this_property": ["r²SCAN single point, 2 runs (10 atoms): 15 s (36 k-points) and 28 s (144 k-points) on 4 vCPUs (AMD EPYC).", "r²SCAN single point with band energies (10 atoms, 36 k-points, bands at 88 k-points): 19 s on 16 vCPUs (AMD EPYC).", "r²SCAN single point with band energies (10 atoms, 36 k-points, bands at 5 k-points): 13 s on 4 vCPUs (AMD EPYC).", "r²SCAN+SOC single point with band energies (10 atoms, 36 k-points, with a search for the band edges over many further k-points): 50 s on 16 vCPUs (AMD EPYC).", "Together these used 22 vCPU-minutes."]}}